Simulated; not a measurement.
{"material": "GeS on BiOI", "family": "stacked monolayers of unlike semiconductors", "design": {"first": "BiOI", "second": "GeS"}, "what": "The band offsets of one monolayer on another. The barrier for an electron is the second sheet's conduction edge less the first's, and for a hole the first's valence edge less the second's. Where a sheet's two faces are of different elements, the one named last faces the other sheet. A polar sheet's free structure may be given either way up. No sheet's stability was tested. Structures are Cartesian, in Å.", "method": "Each free sheet is relaxed in r²SCAN+rVV10 within its structure type, after a rough relaxation in PBEsol. Its band edges against the vacuum are HSE06's, with r²SCAN's shift by spin–orbit coupling. A slightly strained common cell, relaxed in r²SCAN+rVV10, adds the dipole that joining makes. It stands for a twisted or incommensurate stack, on which the spacing and binding depend. The sheets' mixing of states and screening of each other are left out, as are excitons, and an alloy is one ordered cell. All is in VASP, without spin polarisation.", "check_against_measurements": {"summary": "No barrier for electrons was scored against a measurement in this family. Five between dichalcogenides of Mo, W or Pt were missed by 0.07 eV on average (Baranowski 2017, Li 2021, Catanzaro 2023, Zhao 2024, Zhang 2025). The one that was found for another sheet, from MoS₂ into BN, is converted from two measurements for holes that disagree (Xing 2020, Huberich 2026), and the calculation is 1.3 eV under their mean. The barrier for holes failed its check, mostly through doubtful measurements that it missed by up to 2.8 eV, as from WSe₂ into SnS₂ (Zribi 2019). It was 0.4 to 0.5 eV too small into BN from three dichalcogenides (Ulstrup 2019, Sushko 2020, Magorrian 2022), and 0.4 too large from MoSe₂ into PbI₂ (Xiao 2020). From WS₂ into GaS it is 0.97 eV, against 0.58 for stoichiometric GaS and 0.92 for a sulphur-poor film (Lu 2021). The least change below is a guess from those misses. No binding energy was checked.", "properties": {"barrier for electrons": {"bar": "unchecked", "least_change_taken_as_resolved": "0.6 eV"}}, "failed": {"barrier for holes": "an error in a change of 1.12 eV, against a bar of 0.35 and 1.07 for predicting no change, mostly through three doubtful measurements among nine"}}, "first": {"name": "BiOI", "formula": "BiOI", "structure_type": "square, like PbFCl", "edges_against_the_facing_vacuum_eV": {"r2SCAN": {"valence": -6.579, "conduction": -4.633}, "HSE06": {"valence": -6.897, "conduction": -4.55}, "HSE06_with_spin_orbit_shift": {"valence": -6.764, "conduction": -4.75}}, "edges_in_this_cell's_zone": ["0.72 Å⁻¹ from Γ", "Γ"], "gap_eV": 2.015, "least_direct_gap_eV": 2.223, "vacuum_rise_from_far_to_facing_side_eV": 0.0, "before_relaxing": {"symbols": ["I", "Bi", "O", "O", "Bi", "I"], "cell": [[3.876, 0.0, 0.0], [0.0, 3.876, 0.0], [0.0, 0.0, 19.9368]], "positions": [[0.0, 1.938, 7.0], [1.938, 0.0, 8.76], [0.0, 0.0, 9.9684], [1.938, 1.938, 9.9684], [0.0, 1.938, 11.1768], [1.938, 0.0, 12.9368]]}, "relaxed": {"symbols": ["I", "Bi", "O", "O", "Bi", "I"], "cell": [[3.985618, 0.0, 0.0], [0.0, 3.985618, 0.0], [0.0, 0.0, 20.15676]], "positions": [[0.0, 1.992809, 7.0], [1.992809, 0.0, 8.855105], [0.0, 0.0, 10.07838], [1.992809, 1.992809, 10.07838], [0.0, 1.992809, 11.301655], [1.992809, 0.0, 13.15676]]}}, "second": {"name": "GeS", "formula": "GeS", "structure_type": "puckered, like black phosphorus", "edges_against_the_facing_vacuum_eV": {"r2SCAN": {"valence": -5.31, "conduction": -3.317}, "HSE06": {"valence": -5.547, "conduction": -3.118}, "HSE06_with_spin_orbit_shift": {"valence": -5.545, "conduction": -3.165}}, "edges_in_this_cell's_zone": ["Γ", "0.68 Å⁻¹ from Γ"], "gap_eV": 2.38, "least_direct_gap_eV": 2.438, "vacuum_rise_from_far_to_facing_side_eV": 0.0, "before_relaxing": {"symbols": ["Ge", "S", "Ge", "S"], "cell": [[3.7125, 0.0, 0.0], [0.0, 4.095, 0.0], [0.0, 0.0, 16.385]], "positions": [[0.0, 0.1638, 9.385], [1.85625, 1.8837, 9.385], [1.85625, 2.2113, 7.0], [0.0, -0.1638, 7.0]]}, "relaxed": {"symbols": ["Ge", "S", "Ge", "S"], "cell": [[3.533215, 0.0, 0.0], [0.0, 4.599905, 0.0], [0.0, 0.0, 16.607049]], "positions": [[3.533215, 0.345989, 9.607049], [1.766607, 1.953964, 9.303468], [1.766607, 2.645942, 7.0], [-0.0, 4.253916, 7.303581]]}}, "alignment": "type II, with electrons in BiOI and holes in GeS, 0.71 eV apart", "barriers_from_first_into_second_eV": {"electron": 1.674, "hole": -1.308}, "stack": {"principal_strains": [[0.0163, -0.0044], [0.0045, -0.0155]], "spacing_A": 3.491, "rigid_binding_meV_per_A2": 14.29, "rise_of_second_sheet_by_the_dipole_eV": 0.089, "before_relaxing": {"symbols": ["I", "Bi", "O", "O", "Bi", "I", "I", "Bi", "O", "O", "Bi", "I", "I", "Bi", "O", "O", "Bi", "I", "I", "Bi", "O", "O", "Bi", "I", "I", "Bi", "O", "O", "Bi", "I", "I", "Bi", "O", "O", "Bi", "I", "I", "Bi", "O", "O", "Bi", "I", "I", "Bi", "O", "O", "Bi", "I", "I", "Bi", "O", "O", "Bi", "I", "I", "Bi", "O", "O", "Bi", "I", "Ge", "S", "Ge", "S", "Ge", "S", "Ge", "S", "Ge", "S", "Ge", "S", "Ge", "S", "Ge", "S", "Ge", "S", "Ge", "S", "Ge", "S", "Ge", "S", "Ge", "S", "Ge", "S", "Ge", "S", "Ge", "S", "Ge", "S", "Ge", "S", "Ge", "S", "Ge", "S"], "cell": [[9.057104, 0.0, 0.0], [-0.0, 17.745326, 0.0], [0.0, 0.0, 26.660809]], "positions": [[6.339973, 14.196261, 7.0], [3.622842, 15.083527, 8.855105], [5.434262, 15.970794, 10.07838], [4.528552, 13.308995, 10.07838], [6.339973, 14.196261, 11.301655], [3.622842, 15.083527, 13.15676], [8.151393, 10.647196, 7.0], [5.434262, 11.534462, 8.855105], [7.245683, 12.421729, 10.07838], [6.339973, 9.75993, 10.07838], [8.151393, 10.647196, 11.301655], [5.434262, 11.534462, 13.15676], [2.717131, 12.421729, 7.0], [0.0, 13.308995, 8.855105], [1.811421, 14.196261, 10.07838], [0.90571, 11.534462, 10.07838], [2.717131, 12.421729, 11.301655], [0.0, 13.308995, 13.15676], [4.528552, 8.872663, 7.0], [1.811421, 9.75993, 8.855105], [3.622842, 10.647196, 10.07838], [2.717131, 7.985397, 10.07838], [4.528552, 8.872663, 11.301655], [1.811421, 9.75993, 13.15676], [6.339973, 5.323598, 7.0], [3.622842, 6.210864, 8.855105], [5.434262, 7.098131, 10.07838], [4.528552, 4.436332, 10.07838], [6.339973, 5.323598, 11.301655], [3.622842, 6.210864, 13.15676], [8.151393, 1.774533, 7.0], [5.434262, 2.661799, 8.855105], [7.245683, 3.549065, 10.07838], [6.339973, 0.887266, 10.07838], [8.151393, 1.774533, 11.301655], [5.434262, 2.661799, 13.15676], [0.90571, 7.098131, 7.0], [7.245683, 7.985397, 8.855105], [0.0, 8.872663, 10.07838], [8.151393, 6.210864, 10.07838], [0.90571, 7.098131, 11.301655], [7.245683, 7.985397, 13.15676], [2.717131, 3.549065, 7.0], [0.0, 4.436332, 8.855105], [1.811421, 5.323598, 10.07838], [0.90571, 2.661799, 10.07838], [2.717131, 3.549065, 11.301655], [0.0, 4.436332, 13.15676], [4.528552, 0.0, 7.0], [1.811421, 0.887266, 8.855105], [3.622842, 1.774533, 10.07838], [2.717131, 16.85806, 10.07838], [4.528552, 0.0, 11.301655], [1.811421, 0.887266, 13.15676], [0.90571, 15.970794, 7.0], [7.245683, 16.85806, 8.855105], [0.0, 0.0, 10.07838], [8.151393, 15.083527, 10.07838], [0.90571, 15.970794, 11.301655], [7.245683, 16.85806, 13.15676], [0.650622, 10.817196, 17.05376], [2.233654, 12.591729, 17.357341], [2.914899, 12.591729, 19.660809], [4.49793, 14.366261, 19.357228], [5.179174, 10.817196, 17.05376], [6.762206, 12.591729, 17.357341], [7.44345, 12.591729, 19.660809], [9.026482, 14.366261, 19.357228], [0.650622, 7.268131, 17.05376], [2.233654, 9.042664, 17.357341], [2.914899, 9.042664, 19.660809], [4.49793, 10.817196, 19.357228], [5.179174, 7.268131, 17.05376], [6.762206, 9.042664, 17.357341], [7.44345, 9.042664, 19.660809], [9.026482, 10.817196, 19.357228], [0.650622, 3.719065, 17.05376], [2.233654, 5.493598, 17.357341], [2.914899, 5.493598, 19.660809], [4.49793, 7.268131, 19.357228], [5.179174, 3.719065, 17.05376], [6.762206, 5.493598, 17.357341], [7.44345, 5.493598, 19.660809], [9.026482, 7.268131, 19.357228], [0.650622, 0.17, 17.05376], [2.233654, 1.944533, 17.357341], [2.914899, 1.944533, 19.660809], [4.49793, 3.719065, 19.357228], [5.179174, 0.17, 17.05376], [6.762206, 1.944533, 17.357341], [7.44345, 1.944533, 19.660809], [9.026482, 3.719065, 19.357228], [0.650622, 14.366261, 17.05376], [2.233654, 16.140794, 17.357341], [2.914899, 16.140794, 19.660809], [4.49793, 0.17, 19.357228], [5.179174, 14.366261, 17.05376], [6.762206, 16.140794, 17.357341], [7.44345, 16.140794, 19.660809], [9.026482, 0.17, 19.357228]]}, "relaxed": {"symbols": ["I", "Bi", "O", "O", "Bi", "I", "I", "Bi", "O", "O", "Bi", "I", "I", "Bi", "O", "O", "Bi", "I", "I", "Bi", "O", "O", "Bi", "I", "I", "Bi", "O", "O", "Bi", "I", "I", "Bi", "O", "O", "Bi", "I", "I", "Bi", "O", "O", "Bi", "I", "I", "Bi", "O", "O", "Bi", "I", "I", "Bi", "O", "O", "Bi", "I", "I", "Bi", "O", "O", "Bi", "I", "Ge", "S", "Ge", "S", "Ge", "S", "Ge", "S", "Ge", "S", "Ge", "S", "Ge", "S", "Ge", "S", "Ge", "S", "Ge", "S", "Ge", "S", "Ge", "S", "Ge", "S", "Ge", "S", "Ge", "S", "Ge", "S", "Ge", "S", "Ge", "S", "Ge", "S", "Ge", "S"], "cell": [[9.057104, 0.0, 0.0], [0.0, 17.745326, 0.0], [0.0, 0.0, 26.225376]], "positions": [[6.339059, 14.196377, 7.001102], [3.623586, 15.084372, 8.846386], [5.432508, 15.972251, 10.05458], [4.527525, 13.311722, 10.067459], [6.337501, 14.197294, 11.275083], [3.602159, 15.089955, 13.132205], [8.150754, 10.646931, 7.000554], [5.431143, 11.530632, 8.849981], [7.245987, 12.421381, 10.054326], [6.336116, 9.758768, 10.071888], [8.153298, 10.651018, 11.278655], [5.447652, 11.554538, 13.108133], [2.716145, 12.42217, 7.001481], [-0.003308, 13.310918, 8.847647], [1.809298, 14.196728, 10.054884], [0.905712, 11.534157, 10.07113], [2.712906, 12.424717, 11.274617], [-0.009111, 13.285519, 13.118687], [4.527297, 8.872817, 7.0], [1.811286, 9.758439, 8.850052], [3.621281, 10.647305, 10.057099], [2.721196, 7.984384, 10.072912], [4.528411, 8.86592, 11.278142], [1.822012, 9.760271, 13.131052], [6.339079, 5.323311, 7.001803], [3.621878, 6.212542, 8.845968], [5.433424, 7.098007, 10.055884], [4.524326, 4.436026, 10.067512], [6.340804, 5.328606, 11.276928], [3.613072, 6.198349, 13.138901], [8.150984, 1.774174, 7.000493], [5.43151, 2.661774, 8.848812], [7.244311, 3.548335, 10.054668], [6.341429, 0.885728, 10.071503], [8.146466, 1.769057, 11.27631], [5.442847, 2.649098, 13.113909], [0.904872, 7.098325, 7.001121], [7.24782, 7.989593, 8.84798], [-0.000168, 8.871547, 10.052611], [8.147932, 6.213175, 10.071718], [0.902524, 7.094618, 11.278185], [7.238598, 7.981283, 13.146614], [2.715605, 3.549699, 7.000707], [-0.003168, 4.432619, 8.849172], [1.809303, 5.326272, 10.054128], [0.905852, 2.662672, 10.071936], [2.717581, 3.55549, 11.274813], [-0.010841, 4.458686, 13.107648], [4.52783, -0.000156, 7.000952], [1.811602, 0.888672, 8.850111], [3.622943, 1.773011, 10.05621], [2.714478, 16.858384, 10.07281], [4.528062, -0.002585, 11.280112], [1.820521, 0.889263, 13.132823], [0.904269, 15.971253, 7.000946], [7.246492, 16.857681, 8.848191], [-0.000807, 2.1e-05, 10.054895], [8.150379, 15.082756, 10.072243], [0.909535, 15.970622, 11.279208], [7.250147, 16.860413, 13.145831], [0.632306, 10.815844, 16.604034], [2.248051, 12.595866, 16.868951], [2.895577, 12.597737, 19.200353], [4.510678, 14.365426, 18.93012], [5.15366, 10.804734, 16.650293], [6.781771, 12.5866, 16.88614], [7.431298, 12.592868, 19.206096], [9.042371, 14.368073, 18.948566], [0.642477, 7.264953, 16.58851], [2.247682, 9.039669, 16.904502], [2.89812, 9.034114, 19.221324], [4.507536, 10.818581, 18.965582], [5.173566, 7.273492, 16.607565], [6.786258, 9.046722, 16.906328], [7.437147, 9.038948, 19.215267], [9.042748, 10.818959, 18.926046], [0.633277, 3.708518, 16.652949], [2.248025, 5.489991, 16.891021], [2.90201, 5.497505, 19.211181], [4.513142, 7.266508, 18.923418], [5.151562, 3.733038, 16.630475], [6.78719, 5.495794, 16.874942], [7.429116, 5.500069, 19.201597], [9.04126, 7.26666, 18.905164], [0.636669, 0.165232, 16.614014], [2.258521, 1.941307, 16.905051], [2.909785, 1.93899, 19.216092], [4.51581, 3.724457, 18.950789], [5.168248, 0.162139, 16.588704], [6.768309, 1.949882, 16.883738], [7.427199, 1.941063, 19.209066], [9.039181, 3.721122, 18.967264], [0.633399, 14.380683, 16.632143], [2.258525, 16.1439, 16.893512], [2.907019, 16.14349, 19.208773], [4.52056, 0.168646, 18.90836], [5.170982, 14.362243, 16.617977], [6.778773, 16.137165, 16.911647], [7.430462, 16.141316, 19.225376], [9.041715, 0.16849, 18.92982]]}}, "run_times": ["r²SCAN+rVV10 relaxation of a free sheet in VASP, on 8×8 k-points (6 atoms): 801 s on 16 vCPUs (AMD EPYC).", "r²SCAN and HSE06 bands of a free sheet in VASP, on 12×12 k-points (6 atoms): 904 s on 16 vCPUs (AMD EPYC).", "r²SCAN bands of a free sheet with spin–orbit coupling in VASP, on 24×24 k-points (6 atoms): 662 s on 16 vCPUs (AMD EPYC).", "r²SCAN+rVV10 relaxation of a free sheet in VASP, on 9×8 k-points (4 atoms): 2,018 s on 16 vCPUs (AMD EPYC).", "r²SCAN and HSE06 bands of a free sheet in VASP, on 14×10 k-points (4 atoms): 404 s on 16 vCPUs (AMD EPYC).", "r²SCAN bands of a free sheet with spin–orbit coupling in VASP, on 42×30 k-points (4 atoms): 2,866 s on 16 vCPUs (AMD EPYC).", "r²SCAN+rVV10 search for the stack's spacing in VASP, on 3×2 k-points (100 atoms): 5,040 s on 60 vCPUs (AMD EPYC).", "r²SCAN+rVV10 relaxation of the stack in VASP, on 3×2 k-points (100 atoms): 4,444 s on 60 vCPUs (AMD EPYC).", "r²SCAN+rVV10 energy and dipole of the stack in VASP, on 3×2 k-points (100 atoms): 1,820 s on 60 vCPUs (AMD EPYC).", "r²SCAN+rVV10 energy and dipole of the stack's lower sheet in VASP, on 3×2 k-points (60 atoms): 1,102 s on 60 vCPUs (AMD EPYC).", "r²SCAN+rVV10 energy and dipole of the stack's upper sheet in VASP, on 3×2 k-points (40 atoms): 700 s on 60 vCPUs (AMD EPYC)."]}